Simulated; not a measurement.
{"formula": "Sr7Hf(BO3)6", "space_group": "R-3", "property": "elastic stiffness", "method": {"name": "r²SCAN, from the stresses under strains of about 1% with the atoms relaxed, at 0 K", "program": "dft", "known_error": "In our tests of r²SCAN on semiconductors and insulators without moments, the bulk modulus was typically 6% from the measured one (167 crystals), and the shear modulus 4%, mostly too high (57)."}, "notes": ["The constants are the independent ones, in Voigt's notation, with x along a and y in the plane of a and b.", "The first three moduli are a polycrystal's, as Hill's means of Reuss's and Voigt's bounds, and they give the sound speeds and the Debye temperature. The hydrostatic bulk modulus is a single crystal's, in the limit of zero pressure. The minimum conductivity is Cahill's estimate of what vibrations alone would carry in the same solid fully disordered, at high temperature, and isn't the crystal's.", "An elastically stable crystal can still have unstable vibrations.", "The values leave out spin–orbit coupling.", "The remaining notes are on the crystal's structure and ground state.", "The gap in r²SCAN is typically 20 to 30% too narrow, by our tests."], "structure": {"cell": {"a": 12.497, "c": 9.413}, "sites": [["Sr", "3a", 0, 0, 0], ["Sr", "18f", 0.0406, 0.4628, 0.316], ["Hf", "3b", 0, 0, 0.5], ["B", "18f", 0.0553, 0.1988, 0.2429], ["O", "18f", 0.0067, 0.7428, 0.7992], ["O", "18f", 0.0399, 0.1561, 0.3844], ["O", "18f", 0.0475, 0.8669, 0.1581]], "relaxed_in": "r²SCAN", "starting_structure": "a calculated one from the Materials Cloud three-dimensional crystals database, as copied in the data set Massive Atomic Diversity"}, "values": {"bulk_modulus_GPa": 42.6, "shear_modulus_GPa": 39.1, "young_modulus_GPa": 89.9, "poisson_ratio": 0.15, "elastically_stable": true, "elastic_constants_GPa": {"C11": 86.7, "C12": 15.1, "C13": 18.9, "C33": 107, "C44": 44.1, "C14": -6.8, "C15": 3.5}, "density_g_per_cm3": 4.48, "hydrostatic_bulk_modulus_GPa": 42.4, "bulk_modulus_bounds_GPa": [42.4, 42.9], "shear_modulus_bounds_GPa": [38.3, 39.9], "universal_anisotropy_index": 0.23, "bulk_over_shear_modulus": 1.09, "young_moduli_along_x_y_z_GPa": [79.9, 79.9, 99.6], "linear_compressibilities_along_x_y_z_per_TPa": [8.65, 8.65, 6.31], "longitudinal_sound_speed_km_per_s": 4.6, "transverse_sound_speed_km_per_s": 2.95, "mean_sound_speed_km_per_s": 3.25, "debye_temperature_K": 408, "minimum_lattice_thermal_conductivity_W_per_m_K": 1.0}, "ground_state": {"method": "r²SCAN", "program": "dft", "energy_above_hull_meV_per_atom": 0, "magnetic_order": "none"}, "run_times": {"this_property": ["r²SCAN relaxation in a fixed cell for the elastic constants, 5 runs (32 atoms, 54 k-points): from 13 s (4 steps) to 59 s (6 steps) on 16 vCPUs (AMD EPYC), summing to 2.8 min."]}}